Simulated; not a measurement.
{"formula": "KNa2BaFeTi3Si4O18", "space_group": "P1", "property": "orbital make-up of the electronic states", "method": {"name": "r²SCAN+U (U = 2.5 eV on Fe and 1.4 eV on Ti), with Löwdin's projections of the states", "program": "our DFT code", "known_error": "In our tests on eleven compounds of Cr to Ni, VASP's U, which acts on other orbitals than our DFT code's, gave the d states 1 to 9 points more of the valence edge, in one made the lowest empty state another band's, and moved the d states' centre up by up to 0.4 eV and the anion's p down by up to 0.6 in the five where those were compared, while another choice of orbitals often changes a share by 10 to 60% of itself."}, "notes": ["Our DFT code projects the states on free atoms' orbitals, made orthogonal by Löwdin's method, and our own script averages over energy, so counts and shares are approximate.", "A shell's centre is the mean energy of the middle 80% of its filled states, over all its element's atoms, and its marks are the means around their 10% and 90% points. Its count includes its share of the bonds, so a formally empty shell has one too.", "What a shell has below the lowest energy that is counted, as in the 2s bands of N, O and F, is left out, so its count can be short.", "Energies are from the valence-band top, and states are counted down to −12 eV, or −17 for K 3p and Ba 5p. A shell may have gaps between its marks, so its centre is a mean and needn't be a level. Weight in a distant band can pull a mark far out, and the centre too.", "The U lowers the filled states of the shell that it acts on and raises the empty ones, so these figures depend on its size.", "The shares of the highest filled and the lowest empty state are means over any states that are degenerate with them. Those within 0.3 eV can differ, since a flatter band nearby can outweigh that state.", "The rest of the states lies in shells that aren't named, such as most elements' outer s, or in no orbital, as between the atoms. Most metals' empty p shells aren't projected on, so their neighbours' counts and shares take in part of that weight.", "The empty d shell of Ba is projected on for the shares, and not for the counts.", "The d shell of Ba is wide enough to take in part of the neighbours' states, so its weight in the filled states can be too high.", "These states are calculated without spin–orbit coupling, which would split Ba 5p.", "The remaining notes are on the crystal's structure and ground state.", "In our tests on oxides, the gap in r²SCAN with a U missed measured ones by 0.5 eV on average, and was about as often too wide as too narrow.", "r²SCAN+U can choose the wrong magnetic order, or give one to a crystal that really has none."], "structure": {"cell": {"a": 5.352, "b": 7.071, "c": 10.711, "alpha": 70.6, "beta": 83.88, "gamma": 90.02}, "sites": [["K", "1a", -0.0003, -0.0049, -0.0016], ["Na", "1a", 0.237, 0.979, 0.5645], ["Na", "1a", 0.7365, 0.7205, 0.5658], ["Ba", "1a", 0.4783, 0.4364, 0.1227], ["Fe", "1a", 0.239, 0.4443, 0.5624], ["Ti", "1a", 0.0373, 0.5643, 0.8478], ["Ti", "1a", 0.4411, 0.8537, 0.2778], ["Ti", "1a", 0.7364, 0.2226, 0.5646], ["Si", "1a", 0.5265, 0.2912, 0.845], ["Si", "1a", 0.5438, 0.864, 0.8374], ["Si", "1a", 0.9351, 0.1383, 0.2915], ["Si", "1a", 0.9475, 0.5797, 0.2834], ["O", "1a", 0.0142, 0.2194, 0.6552], ["O", "1a", 0.0844, 0.6242, 0.6771], ["O", "1a", 0.2011, 0.0692, 0.2388], ["O", "1a", 0.21, 0.7029, 0.2148], ["O", "1a", 0.2668, 0.3504, 0.914], ["O", "1a", 0.2841, 0.7315, 0.891], ["O", "1a", 0.396, 0.7414, 0.448], ["O", "1a", 0.4636, 0.3154, 0.4661], ["O", "1a", 0.5224, 0.0451, 0.9018], ["O", "1a", 0.5386, 0.376, 0.6831], ["O", "1a", 0.583, 0.9619, 0.6766], ["O", "1a", 0.698, 0.0724, 0.232], ["O", "1a", 0.7081, 0.7003, 0.2231], ["O", "1a", 0.7623, 0.3614, 0.9038], ["O", "1a", 0.7799, 0.734, 0.8957], ["O", "1a", 0.8926, 0.0747, 0.4513], ["O", "1a", 0.935, 0.5019, 0.4442], ["O", "1a", 0.9549, 0.3875, 0.2261]], "relaxed_in": "r²SCAN+U (U = 2.5 eV on Fe and 1.4 eV on Ti)", "starting_structure": "a calculated one from the Materials Project"}, "values": {"filled_shells": {"K 3p": {"electrons_per_atom": 6.0, "centre_eV": -11.32, "lower_mark_eV": -11.4, "upper_mark_eV": -11.3}, "Ba 5p": {"electrons_per_atom": 5.9, "centre_eV": -10.72, "lower_mark_eV": -10.8, "upper_mark_eV": -9.4}, "Fe 3d": {"electrons_per_atom": 5.6, "centre_eV": -5.43, "lower_mark_eV": -6.5, "upper_mark_eV": -1.6}, "Ti 3d": {"electrons_per_atom": 1.9, "centre_eV": -3.38, "lower_mark_eV": -5.4, "upper_mark_eV": -1.6}, "Si 3p": {"electrons_per_atom": 0.9, "centre_eV": -4.76, "lower_mark_eV": -6.8, "upper_mark_eV": -2.5}, "O 2p": {"electrons_per_atom": 5.1, "centre_eV": -2.92, "lower_mark_eV": -5.7, "upper_mark_eV": -1.0}}, "shares_within_0.3_eV_of_the_valence_band_top_percent": {"O 2p": 81, "Fe 3d": 11, "Ti 3d": 5, "the rest": 3}, "shares_within_0.3_eV_of_the_conduction_band_bottom_percent": {"Fe 3d": 83, "Ti 3d": 8, "O 2p": 7, "the rest": 1}, "shares_of_the_highest_filled_state_percent": {"O 2p": 79, "Fe 3d": 13, "Ti 3d": 5, "the rest": 3}, "shares_of_the_lowest_empty_state_percent": {"Fe 3d": 87, "O 2p": 6, "Ti 3d": 6, "the rest": 1}}, "ground_state": {"method": "r²SCAN+U", "program": "our DFT code", "energy_above_hull_meV_per_atom": 9, "magnetic_order": "antiferromagnetic"}, "notes_on_the_results": {"notes": ["The highest energy at which K 3p holds most of the states is −11.22 eV, and the next band begins 0.35 eV above that. The highest energy at which Ba 5p holds most of the states is −10.62 eV, and the next band begins 2.10 eV above that."]}, "run_times": {"this_property": ["Our DFT code, r²SCAN+U single point with density of states, 2 runs (60 atoms, 3×3×3 k-mesh, 294-point k-mesh for the density of states, spin-polarised): 16 to 21 min each on 16 vCPUs (Intel Xeon).", "Of these, the runs added for the analysis of the shells (methods run: r²SCAN+U) used 4.2 vCPU-hours.", "Of these, the runs added for the analysis of the band edges (methods run: r²SCAN+U) used 5.5 vCPU-hours.", "A calculation may also rest on runs that weren't added for it."]}}